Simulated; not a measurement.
{"formula": "ErMo2SbO9", "space_group": "C2/c", "property": "elastic stiffness", "method": {"name": "r²SCAN, from the stresses under strains of about 1% with the atoms relaxed, at 0 K", "program": "our DFT code", "known_error": "In our tests of r²SCAN on semiconductors and insulators without moments, the bulk modulus was typically 6% from the measured one (167 crystals), and the shear modulus 4%, mostly too high (57)."}, "notes": ["The constants are the independent ones, in Voigt's notation, with x along a and y in the plane of a and b.", "The first three moduli are a polycrystal's, as Hill's means of Reuss's and Voigt's bounds, and they give the sound speeds and the Debye temperature. The hydrostatic bulk modulus is a single crystal's, in the limit of zero pressure. The minimum conductivity is Cahill's estimate of what vibrations alone would carry in the same solid fully disordered, at high temperature, and isn't the crystal's.", "An elastically stable crystal can still have unstable vibrations.", "With 4f held in the core, any softening from those electrons' order or their response to a strain is left out. In our tests on 19 such crystals of trivalent lanthanides, eight of them elements, the bulk modulus was typically 4% from the measured one.", "The values leave out spin–orbit coupling.", "The remaining notes are on the crystal's structure and ground state.", "Er is calculated as trivalent, with its 4f electrons held in the core, so their moment and levels are left out. Its PAW file is pslibrary's, regenerated with an added f projector that was set by agreement with VASP.", "The gap in r²SCAN is usually too narrow, but the 4f levels that are left out, above all Pr's and Tb's, can really lie inside a wide gap, and make the real one narrower still.", "The ground state's values with spin–orbit coupling are our DFT code's without it, plus the changes that VASP finds in r²SCAN, since our DFT code can't add it with our PAW files that hold 4f electrons in the core."], "structure": {"cell": {"a": 12.85, "b": 14.012, "c": 10.65, "beta": 123.96}, "sites": [["Er", "4e", 0, 0.1262, 0.25], ["Er", "4e", 0, 0.6705, 0.25], ["Mo", "8f", 0.1529, 0.1069, 0.0263], ["Mo", "8f", 0.246, 0.1883, 0.695], ["Sb", "8f", 0.1353, 0.4812, 0.5337], ["O", "8f", 0.0183, 0.4411, 0.6017], ["O", "8f", 0.0812, 0.0137, 0.8983], ["O", "8f", 0.0824, 0.215, 0.9321], ["O", "8f", 0.116, 0.2629, 0.2705], ["O", "8f", 0.1321, 0.0886, 0.1751], ["O", "8f", 0.1399, 0.1658, 0.5021], ["O", "8f", 0.1781, 0.2701, 0.7541], ["O", "8f", 0.1867, 0.4085, 0.922], ["O", "8f", 0.2153, 0.4239, 0.2027]], "relaxed_in": "r²SCAN", "starting_structure": "a calculated one from the Materials Project"}, "values": {"bulk_modulus_GPa": 56.1, "shear_modulus_GPa": 31.4, "young_modulus_GPa": 79.4, "poisson_ratio": 0.26, "elastically_stable": true, "elastic_constants_GPa": {"C11": 139, "C12": 44.5, "C13": 31.6, "C22": 83.7, "C23": 36.8, "C33": 75.5, "C44": 36.4, "C55": 30.9, "C66": 33.0, "C15": -4.2, "C25": -1.8, "C35": -4.4, "C46": -0.6}, "density_g_per_cm3": 5.22, "hydrostatic_bulk_modulus_GPa": 54.1, "bulk_modulus_bounds_GPa": [54.1, 58.2], "shear_modulus_bounds_GPa": [30.4, 32.4], "universal_anisotropy_index": 0.39, "bulk_over_shear_modulus": 1.79, "young_moduli_along_x_y_z_GPa": [112, 59.0, 57.7], "linear_compressibilities_along_x_y_z_per_TPa": [3.2, 6.37, 8.92], "longitudinal_sound_speed_km_per_s": 4.33, "transverse_sound_speed_km_per_s": 2.45, "mean_sound_speed_km_per_s": 2.73, "debye_temperature_K": 327, "minimum_lattice_thermal_conductivity_W_per_m_K": 0.83}, "ground_state": {"method": "r²SCAN", "program": "our DFT code", "energy_above_hull_meV_per_atom": 0, "magnetic_order_without_4f_moments": "none"}, "run_times": {"this_property": ["Our DFT code, r²SCAN relaxation in a fixed cell for the elastic constants, 9 runs (52 atoms, 3×3×3 k-mesh): from 45 s (4 steps) to 2.4 min (7 steps) on 16 vCPUs, summing to 15 min."]}}